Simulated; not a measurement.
{"formula": "Ba2MgPt3Sn4", "space_group": "P-4m2", "property": "plasma frequency and Fermi velocity", "method": {"name": "r²SCAN", "program": "The DFT code and BoltzTraP2 26.3.1", "known_error": "In our tests on 28 metals, its plasma frequencies missed the measured ones by 13% in the median and were mostly too high, most of all in the magnets Fe and FeSn, at 1.7 and 2.6 times the measured."}, "notes": ["BoltzTraP2 interpolated the bands from 544 irreducible k-points. The sums over the Fermi surface are at 300 K, without spin–orbit coupling. The plasma frequency is Drude's, unscreened. All electrons are taken to have one mean free path λ, which isn't calculated. Correlations that make electrons heavier are left out."], "values": {"plasma_frequency_eV": 4.23, "rms_fermi_velocity_1e5_m_per_s": 6.04, "resistivity_times_mean_free_path_1e-16_ohm_m2": 17.5, "lowest_plasma_frequency_eV": 3.37, "highest_plasma_frequency_eV": 4.6, "resistivity_times_mean_free_path_along_best_axis_1e-16_ohm_m2": 14.6, "resistivity_times_mean_free_path_along_worst_axis_1e-16_ohm_m2": 28.5}, "structure": {"cell": {"a": 4.735, "c": 11.164}, "sites": [["Ba", "2g", 0, 0.5, 0.2519], ["Mg", "1a", 0, 0, 0], ["Pt", "1b", 0.5, 0.5, 0], ["Pt", "2g", 0, 0.5, 0.619], ["Sn", "1c", 0.5, 0.5, 0.5], ["Sn", "1d", 0, 0, 0.5], ["Sn", "2g", 0, 0.5, 0.8627]], "relaxed_in": "r²SCAN", "starting_structure": "a calculated one from the Alexandria database"}, "ground_state": {"method": "r²SCAN", "program": "dft", "energy_above_hull_meV_per_atom": 55, "magnetic_order": "none"}, "notes_on_the_results": {"notes": ["The plasma frequency is 4.60 eV in the ab plane and 3.37 along c, with a root mean square of 4.23. On their own k-mesh, these sums have 0.47 states per eV and atom at the Fermi level.", "The resistivity times λ is 14.6 × 10⁻¹⁶ Ω m² in the ab plane and 28.5 along c, with a harmonic mean of 17.5."]}, "run_times": {"this_property": ["r²SCAN single point with band energies (10 atoms, 196 k-points, bands at 40 k-points): 49 s on 4 vCPUs (Intel Xeon).", "r²SCAN single point with band energies, 6 runs (10 atoms, 196 k-points): from 10 s (bands at 216 k-points) to 52 s (bands at 320 k-points) on 16 vCPUs, summing to 3.0 min.", "BoltzTraP2, band interpolation and Boltzmann transport, 4 runs (10 atoms, 6 bands): from 2 s (40 irreducible k-points) to 4 s (544 irreducible k-points) on 4 vCPUs (AMD EPYC), summing to 12 s.", "Together these used 53 vCPU-minutes."]}}